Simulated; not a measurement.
{"conductor": "Nb (bcc)", "boundary": "Σ3 (110) twist boundary", "disorientation_deg": 60.0, "series": ["The resistance of grain boundaries in Nb (bcc): twist on (110)", "The resistance of the Σ3 (110) twist boundary in cubic conductors"], "method": "Landauer transmission at zero bias between two semi-infinite perfect crystals, from plane-wave PAW DFT in our DFT code, in r²SCAN, PBEsol and LAK (the meta-GGA of Lebeda, Aschebrock and Kümmel), all on one structure. The junction's potential comes from a slab of 60 atoms, with about 15 Å or more of each crystal, k-points that span 38 Å or more, a Gaussian smearing of 0.1 eV and no search for lower electronic states. Each crystal's potential comes from a bulk run of its own. The plane waves fade out smoothly around 330 eV in r²SCAN, 300 eV in PBEsol and 570 eV in LAK. The conductance per area, G, is averaged over the electrons' energies at 300 K, with the atoms at rest, and is summed over 1,003 inequivalent k-points in r²SCAN, which the program refined. With G₁ and G₂ the perfect crystals' ballistic conductances, the specific resistance is 1/G − (1/G₁ + 1/G₂)/2, a formula that takes the arriving electrons' directions to be randomised. 1 fΩ m² is 10⁻¹⁵ Ω m². In r²SCAN, PBEsol and LAK we left out the program's second self-consistent run, at 300 K and on refined k-points.", "structure_found_by": "The clean boundary is flat, ordered and at 0 K. 2,300 trials on interatomic potentials, ranked by the learned potential PET-MAD, proposed its forms. r²SCAN relaxed the best in a periodic bicrystal, whose boundaries are about 13 Å apart, and this is the lowest that ended soundly, or the simplest that ties with it. It was then set between two perfect crystals at r²SCAN's lattice, which were held at the offset of that bicrystal's grains, and r²SCAN relaxed the 19 Å between them again, in a slab with about 7 Å or more of each.", "tests": "On 15 ordered grain boundaries in 11 conductors, 25 Å of each crystal in the slab changed the resistance by at most 0.5%. Relaxing a region about 10 Å thicker around each of those boundaries changed its resistance by at most 2%. As a second code, SIESTA with TBtrans repeated 200 of our smaller ordered boundaries in PBEsol, on the same structures and by the same formula. Of those, 95 had a guest, and 183 were drawn at random. It gave no result on 2 more. Our DFT code's whole resistance differed from SIESTA's by a median 1.3%, and by at most 20%.", "lab_check": "This method missed its lab check. As a share of what measured polycrystals show for each boundary crossed, which is itself uncertain by up to twofold, the median resistance of clean coincidence boundaries was about 90% in Al, 20% in Cu and 20% in Ni. Against less certain measurements it was about 50% in Au and 80% in Mo. Aluminium's coherent twin resisted 9 times as much as in its one measurement, in each of two programs. Earlier studies by this method missed too, as real boundaries in bulk metals resisted more than the calculated ones.", "results": {"r²SCAN": {"specific_resistance_fOhm_m2": 0.473, "conductance_per_fOhm_m2": 0.9924, "perfect_crystal's_ballistic_conductance_per_fOhm_m2": 1.87, "percent_of_channels_reflected": 47.0, "percent_that_must_reflect_for_want_of_a_channel_at_the_same_wavevector_of_this_cell": 8.0, "program's_estimate_of_the_k_sum's_error_in_the_conductance_percent": 0.7}, "PBEsol": {"specific_resistance_fOhm_m2": 0.463, "conductance_per_fOhm_m2": 1.008, "perfect_crystal's_ballistic_conductance_per_fOhm_m2": 1.89, "percent_of_channels_reflected": 46.7, "percent_that_must_reflect_for_want_of_a_channel_at_the_same_wavevector_of_this_cell": 8.0, "program's_estimate_of_the_k_sum's_error_in_the_conductance_percent": 0.7}, "LAK": {"specific_resistance_fOhm_m2": 0.487, "conductance_per_fOhm_m2": 0.9721, "perfect_crystal's_ballistic_conductance_per_fOhm_m2": 1.85, "percent_of_channels_reflected": 47.3, "percent_that_must_reflect_for_want_of_a_channel_at_the_same_wavevector_of_this_cell": 8.0, "program's_estimate_of_the_k_sum's_error_in_the_conductance_percent": 0.7}}, "range_across_methods_as_percent_of_their_mean": 5.1, "resistivity_that_one_such_boundary_across_a_line_every_10_nm_would_add_uOhm_cm": {"r²SCAN": 4.73, "PBEsol": 4.63, "LAK": 4.87}, "copper_calculated_likewise": {"boundary": "Σ5 (210)[001] symmetric tilt boundary", "specific_resistance_fOhm_m2": {"r²SCAN": 0.142, "PBEsol": 0.14, "LAK": 0.146}, "this_boundary's_over_that": {"r²SCAN": 3.3, "PBEsol": 3.3, "LAK": 3.3}}, "the_boundary": {"about": "In r²SCAN, for the clean boundary in the periodic bicrystal. A bond joins atoms within 3.99 Å. An atom is disturbed if its neighbours lie, as a root mean square, over a tenth of the shortest bond from their places in either grain.", "lattice_constants_A": [3.303, 3.303, 3.303], "energy_J_m2": 0.251, "excess_volume_A3_per_A2": 0.04, "repeat's_area_A2": 23.1, "the_boundary's_plane_is": "no mirror or glide plane", "disturbed_atoms_per_nm2": 17.3, "net_bonds_missing_per_nm2": 0.0, "shortest_distances_A": {"bicrystal": {"Nb–Nb": 2.81}, "bulk": {"Nb–Nb": 2.86}}}, "its_electrons": {"method": "r²SCAN", "percent_reflected_at_0.15_eV_below_the_Fermi_level_at_it_and_0.15_eV_above": [46, 47, 50], "least_and_most_Bader_charge_e": {"between_the_crystals": {"Nb": [-0.05, 0.02]}, "in_the_lower_crystal": {"Nb": -0.01}}}, "structure": {"repeat_in_the_plane_A": [[8.0917, 0.0, 0.0], [0.0, 2.8609, 0.0]], "lower_crystal": {"fills_the_heights_below_A": 3.531, "vectors_A": [[0.0, -2.8609, 0.0], [2.6972, 0.9536, 0.0], [-1.3486, 0.9536, 2.3359]], "atoms_A": [["Nb", 2.023, 2.861, 4.699]]}, "atoms_between_A": [["Nb", 2.022, 0.001, 4.697], ["Nb", 4.723, 0.947, 4.691], ["Nb", 7.412, 1.915, 4.691], ["Nb", 6.066, 0.002, 7.02], ["Nb", 3.365, 1.913, 7.037], ["Nb", 0.674, 0.952, 7.037], ["Nb", 4.719, 0.939, 9.354], ["Nb", 7.408, 1.927, 9.354], ["Nb", 2.018, 0.003, 9.373], ["Nb", 6.062, 0.002, 11.644], ["Nb", 0.661, 0.838, 11.718], ["Nb", 3.371, 2.031, 11.717], ["Nb", 7.416, 2.272, 14.07], ["Nb", 4.706, 0.604, 14.068], ["Nb", 2.015, 1.438, 14.142], ["Nb", 6.059, 1.437, 16.413], ["Nb", 0.669, 0.501, 16.432], ["Nb", 3.358, 2.374, 16.432], ["Nb", 2.011, 1.436, 18.766], ["Nb", 4.711, 0.486, 18.749], ["Nb", 7.402, 2.386, 18.749], ["Nb", 0.664, 0.489, 21.096], ["Nb", 3.353, 2.382, 21.096], ["Nb", 6.055, 1.436, 21.09]], "upper_crystal": {"fills_the_heights_above_A": 22.256, "vectors_A": [[2.6972, -0.9536, 0.0], [0.0, 2.8609, 0.0], [-1.3486, -0.9536, 2.3359]], "atoms_A": [["Nb", 10.099, 1.435, 18.752]]}}, "run_times": ["r²SCAN relaxation between two leads, in our DFT code (42 atoms): 109 s on 16 vCPUs (Intel Xeon 6975P-C).", "r²SCAN transmission in our DFT code (60 atoms): 637 s on 16 vCPUs (AMD EPYC 9R45).", "PBEsol transmission in our DFT code (60 atoms): 1,393 s on 16 vCPUs (AMD EPYC 9755).", "LAK transmission in our DFT code (60 atoms): 1,511 s on 16 vCPUs (Intel Xeon 6975P-C)."]}